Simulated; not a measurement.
{"step": "Mo(CO)6* + O* → Mo(CO)5* + CO2*", "face": "Mo(321)", "about": "Part of a network of reactions for the thermal atomic layer deposition of Mo on itself. The slab was cut from the crystal at rev-vdW-DF2's lattice (a = 3.149 Å), and is 8.2 Å thick, with its lowest 45% of atoms held. It has narrow (110) terraces, between close-packed steps. In rev-vdW-DF2's tests of this slab with Cl, CO and an adatom, a finer k-mesh than the energies' moved an energy of adsorption by up to 0.02 eV (0.9%), a wider cell (where the site was the same) by 0.010 eV (0.5%), and more held layers by 0.007 eV (0.4%), where the percentages are of those energies' mean size.", "method": "Plane-wave PAW DFT in our DFT code. rev-vdW-DF2 made the structures and vibrations, from starts that learned potentials proposed, and r²SCAN+rVV10, optB88-vdW and RPBE are single points on those structures. optB88-vdW is close kin to rev-vdW-DF2, so their agreement shows little, and RPBE has no dispersion, so it binds large fragments too weakly. A star marks what is adsorbed. Each fragment is alone in its cell on a clean face, where a film that grows is crowded and rough. Energies are electronic, with no zero-point energy unless they say so. The slab is Mo99, with its lowest 45 atoms held, in a cell of 1.67 nm² by 25 Å, with a dipole correction. Its k-mesh is 2×2 shifted for structures and 2×2 shifted for energies, which are extrapolated from a Gaussian smearing of 0.2 eV. Each energy had a search for lower electronic states. rev-vdW-DF2's also tested for a magnet, and the other methods have spin only where it found one. Wavenumbers are with the slab held still, so by the reduced mass the stretch of a bond to one of its atoms is too low, by up to about half where that atom is much the lighter. Reactants and products are each at their lowest found, and apart, from runs that aren't among those timed here. For a metal complex that any cycle doses, a whole silane, H2, O2, O3 and N2O, that is only among the forms in which it lands from the gas. Atoms count as bonded within 1.22 times the sum of their covalent radii plus 0.1 Å, and hollows of different stacking aren't told apart.", "search": "The learned potential PET-MAD began 36 scans and 80 guesses with the bonds half made, and refined the lowest, which it also tried at 24 other places. Another learned potential climbed from 32 copies of the lowest tops. DFT tried 3 of the lowest paths, and a lower one may exist. Moves between sites and conformers are taken to be faster than the step. One calculator jumped between all these structures, which is the likely cause of any warning on its trajectory's energy.", "known_errors": ["Against 15 barriers of small molecules on Ru, Rh, Ir and NiAl, derived from measurements (three are those of functionals that match molecular beams, one of them RPBE), the mean absolute error was 0.41 eV (46% of the mean size) in rev-vdW-DF2, 0.50 (55%) in r²SCAN+rVV10, 0.35 (39%) in optB88-vdW and 0.16 (18%) in RPBE. On average rev-vdW-DF2 put the 7 from the gas 0.56 eV (77%) too low, the 5 splittings on the surface 0.29 eV (31%) too low and the 3 recombinations 0.28 eV (22%) too high. In rev-vdW-DF2, 29 differences between them of over 0.2 eV (0.87 on average) were 58% off, and 86% had the right sign. So rev-vdW-DF2 missed our pass mark (0.2 eV and 25%, with differences under 50% off and 85% right in sign). RPBE met it. Trends between faces are barely tested. No measured case had a halogen, a precursor or a large ligand, or was on Mo or a silicide.", "In all 26 whole reactions that were checked against tabulated enthalpies (of metal halides, carbonyls and RuO₄), all four methods put the way from the gaseous precursor to the film too far uphill, by a mean 1.6 to 1.9 eV a molecule (47% to 57% of the mean size). Their spread doesn't show this error, and how it's shared among the steps is unknown.", "A random 162 steps were searched again on PET-MAD alone, about three times as hard and from another seed. In rev-vdW-DF2 its top was over 0.1 eV lower (about 14% of a typical barrier) in 24, and that much higher in 11. Only 10 of the lower ones were converged saddles that lead to the products, and those were at most 0.5 eV lower.", "As a test of the program alone, VASP made r²SCAN+rVV10 single points on the same structures for 1099 steps of smaller fragments without spin. Its barriers differed from our DFT code's by a mean 0.004 eV (0.6% of their mean size), and by at most 0.03."], "outcome": "The top is a saddle that was converged on DFT's forces, with a negative curvature along its mode. DFT relaxations from its two sides gave the structures before and after it. Those could stop at 0.05 eV/Å, so either may be a shelf and no true minimum.", "top_above_the_reactants_eV": {"optB88-vdW": 2.17, "RPBE": 2.27}, "reaction_energy_eV": {"rev-vdW-DF2": 0.1, "r²SCAN+rVV10": 0.04, "optB88-vdW": 0.21, "RPBE": 0.33, "range": "0.29 eV, 171% of their mean size (0.17 eV without RPBE)", "signs": "agree"}, "rates": {"about": "By transition-state theory, at kT/h over the highest in free energy of the top and the two sides, with no tunnelling, diffusion or count of equivalent paths. Where two fragments meet, a constant is per site, and is to be multiplied by both coverages. The adsorbate's atoms vibrate harmonically on a rigid slab, with imaginary modes and those under 50 cm⁻¹ raised to that, which understates the entropy of what is loosely bound.", "°C": [200, 300, 400], "forward": {"rev-vdW-DF2_zero_point_change_to_the_top_eV": 0.03, "rev-vdW-DF2_prefactor_over_the_top_at_300_°C_per_s": "3.8e+12", "log10_rate_constant_per_s": {"rev-vdW-DF2": [-11.7, -7.5, -4.5], "r²SCAN+rVV10": [-11.7, -7.4, -4.5], "optB88-vdW": [-10.9, -6.8, -3.9], "RPBE": [-11.9, -7.6, -4.6], "range": [1.0, 0.8, 0.7], "range_without_RPBE": [0.8, 0.7, 0.6]}}, "backward": {"rev-vdW-DF2_zero_point_change_to_the_top_eV": 0.03, "rev-vdW-DF2_prefactor_over_the_top_at_300_°C_per_s": "2.0e+13", "log10_rate_constant_per_s": {"rev-vdW-DF2": [-10.0, -5.9, -3.0], "r²SCAN+rVV10": [-10.6, -6.4, -3.5], "optB88-vdW": [-8.0, -4.3, -1.6], "RPBE": [-7.7, -4.0, -1.4], "range": [2.9, 2.4, 2.1], "range_without_RPBE": [2.6, 2.1, 1.9]}}}, "in_rev-vdW-DF2": {"apart": {"Mo(CO)6*": "Mo to 5 Mo; C to 3 Mo (×2); O to 2 Mo (×3); C to 4 Mo; C to 2 Mo", "O*": "O to 3 Mo", "Mo(CO)5*": "Mo to 5 Mo; C to 3 Mo (×2); O to 2 Mo (×3); C to 2 Mo; C to 4 Mo", "CO2*": "O to 2 Mo (×2); C to 2 Mo"}, "along_the_path": {"before": {"eV_against_the_top_on_the_structures_mesh": -1.42, "parting_Mo1–C4_Å": 2.26, "forming_C4–O14_Å": 2.83, "bonded": "Mo to 5 Mo; C to 3 Mo (×3); O to 2 Mo (×3); O to 1 Mo; C to 1 Mo; O to 3 Mo"}, "top": {"eV_against_the_top_on_the_structures_mesh": 0.0, "parting_Mo1–C4_Å": 3.39, "forming_C4–O14_Å": 1.69, "bonded": "Mo to 5 Mo; C to 3 Mo (×2); O to 2 Mo (×3); C to 2 Mo; O to 1 Mo; C to 1 Mo; O to 3 Mo"}, "after": {"eV_against_the_top_on_the_structures_mesh": -0.64, "parting_Mo1–C4_Å": 3.79, "forming_C4–O14_Å": 1.33, "bonded": "Mo to 5 Mo; C to 3 Mo (×2); O to 2 Mo (×5); C to 2 Mo; C to 1 Mo"}}, "at_the_top": {"bonds_to_the_slab_Å": {"Mo1–Mo(s)": [2.95, 3.0, 3.03, 3.08, 3.16], "C2–Mo(s)": [2.12, 2.2, 2.21], "O3–Mo(s)": [2.15, 2.19], "C4–Mo(s)": [2.03, 2.3], "O5–Mo(s)": [2.26], "C10–Mo(s)": [2.0, 2.37, 2.45], "O11–Mo(s)": [2.2, 2.31], "O13–Mo(s)": [2.35, 2.38], "O14–Mo(s)": [2.11, 2.11, 2.47]}, "own_bonds_Å": {"Mo1–C2": 2.29, "C2–O3": 1.41, "C4–O5": 1.24, "Mo1–C6": 2.03, "C6–O7": 1.15, "Mo1–C8": 2.03, "C8–O9": 1.15, "Mo1–C10": 2.36, "C10–O11": 1.31, "Mo1–C12": 1.92, "C12–O13": 1.24, "C4–O14": 1.69}, "bader_charge_e": -4.15, "bader_charges_e": {"Mo1": 1.18, "C2": -0.37, "O3": -1.03, "C4": 0.6, "O5": -1.14, "C6": 0.87, "O7": -1.09, "C8": 0.85, "O9": -1.1, "C10": -0.05, "O11": -1.13, "C12": 0.38, "O13": -1.17, "O14": -0.95}, "work_function_eV": {"clean": 4.46, "with_it": 4.91}, "d_band_centre_of_the_bonded_atoms_when_clean_eV": -0.18, "largest_move_of_a_slab_atom_Å": 0.46, "wavenumbers_cm-1": "393i 40 66 68 85 110 116 127 142 148 190 194 213 218 261 269 289 328 341 366 372 386 395 401 414 419 422 425 443 479 498 498 522 542 573 592 825 1205 1469 1501 1957 1993", "structure_Å": "Mo1 0.00 0.00 1.42; C2 1.95 0.77 0.49; O3 3.16 0.61 1.19; C4 0.19 3.38 1.26; O5 -0.50 4.02 2.07; C6 1.22 0.03 3.04; O7 1.84 0.01 4.01; C8 -1.23 1.05 2.65; O9 -1.95 1.58 3.38; C10 -2.12 -0.30 0.44; O11 -2.98 -1.27 0.68; C12 -0.58 -1.77 1.88; O13 -1.00 -2.94 1.93; O14 1.75 4.00 1.04; Mo(s) 0.20 -0.43 -1.49; Mo(s) -1.81 1.31 -0.70; Mo(s) 0.66 2.33 -0.41; Mo(s) 0.39 -2.65 0.05; Mo(s) 2.60 -1.21 0.10; Mo(s) 2.60 0.96 -1.60; Mo(s) 4.96 0.33 0.04; Mo(s) -1.57 4.28 0.10; Mo(s) -2.17 -1.74 -1.44; Mo(s) -4.32 -0.11 -0.63; Mo(s) -2.05 -3.98 0.06; Mo(s) 2.95 4.00 -0.69; Mo(s) 0.95 5.65 0.00"}}, "notes": ["Whatever has over nine atoms other than H is in a wider cell than the rest. Each energy is taken against its own cell's clean slab."], "run_times": ["a search for a fragment's poses with the learned potential PET-MAD (112 atoms): 2,072 s on 16 vCPUs (Intel Xeon).", "a search for a step's saddles with the learned potential PET-MAD (113 atoms): 3,807 s on 16 vCPUs (AMD EPYC).", "rev-vdW-DF2 search for a saddle and its ends in our DFT code, with the learned potential PET-MAD choosing the steps, 2 runs (113 atoms): 1,004 to 8,905 s each on 16 vCPUs (AMD EPYC, Intel Xeon).", "rev-vdW-DF2 relaxation of a slab in our DFT code (99 atoms): 82 s on 16 vCPUs (AMD EPYC).", "rev-vdW-DF2 single point on a slab in our DFT code, with a search for lower electronic states, 3 runs (99 to 113 atoms): 57 to 825 s each on 16 vCPUs (AMD EPYC, Intel Xeon).", "r²SCAN+rVV10 single point on a slab in our DFT code, with a search for lower electronic states, 2 runs (99 to 113 atoms): 197 to 637 s each on 16 vCPUs (AMD EPYC, Intel Xeon).", "optB88-vdW single point on a slab in our DFT code, with a search for lower electronic states, 2 runs (99 to 113 atoms): 65 to 90 s each on 16 vCPUs (AMD EPYC).", "RPBE single point on a slab in our DFT code, with a search for lower electronic states, 2 runs (99 to 113 atoms): 51 to 137 s each on 16 vCPUs (AMD EPYC, Intel Xeon).", "searches for saddles and their ends with a learned potential, and not DFT (113 atoms): 26 s on one shared H100.", "rev-vdW-DF2 force constants of an adsorbate by finite differences in our DFT code, 3 runs (113 atoms): 852 to 1,465 s each on 16 vCPUs (AMD EPYC, Intel Xeon)."]}